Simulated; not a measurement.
{"formula": "Ba3Sr2Mg2Au4", "space_group": "P-3m1", "property": "orbital make-up of the electronic states", "method": {"name": "r²SCAN+rVV10, with Löwdin's projections of the states", "program": "our DFT code", "known_error": "In our tests on 61 crystals, our DFT code and VASP agreed within 0.05 eV on a centre and 1 point on a share nine times in ten, but another choice of orbitals often changes a share by 10 to 60% of itself, and typically moves a centre by 0.1 eV, or by 0.3 for an early metal's d and 0.7 for a metal's p."}, "notes": ["Our DFT code projects the states on free atoms' orbitals, made orthogonal by Löwdin's method, and our own script averages over energy, so counts and shares are approximate.", "A shell's centre is the mean energy of the middle 80% of its filled states, over all its element's atoms, and its marks are the means around their 10% and 90% points. Its count includes its share of the bonds, so a formally empty shell has one too.", "Energies are from the Fermi level, and states are counted down to −12 eV, or −17 for Ba 5p. A shell may have gaps between its marks, so its centre is a mean and needn't be a level. Weight in a distant band can pull a mark far out, and the centre too.", "Densities of states are of both spins, and are converged to about 5%, except beside narrow peaks and in dips. Those at the Fermi level are averaged over about 0.1 eV, so beside a steep edge they take in its tail.", "The empty d shells of Ba and Sr are projected on for the shares, and not for the counts.", "The d shells of Ba and Sr are wide enough to take in part of the neighbours' states, so their weight at the Fermi level can be too high.", "These states are calculated without spin–orbit coupling, which would split Au 5d and Ba 5p."], "caution": "Some of these results are doubtful; see the notes after them.", "structure": {"cell": {"a": 4.715, "c": 19.69}, "sites": [["Ba", "1a", 0, 0, 0], ["Ba", "2c", 0, 0, 0.2432], ["Sr", "2d", "1/3", "2/3", 0.4164], ["Mg", "2d", "1/3", "2/3", 0.8773], ["Au", "2d", "1/3", "2/3", 0.1204], ["Au", "2d", "1/3", "2/3", 0.6614]], "relaxed_in": "r²SCAN+rVV10", "starting_structure": "a calculated one from the Alexandria database"}, "values": {"filled_shells": {"Ba 5p": {"electrons_per_atom": 6.0, "centre_eV": -14.15, "lower_mark_eV": -14.3, "upper_mark_eV": -14.1}, "Au 5d": {"electrons_per_atom": 9.9, "centre_eV": -4.82, "lower_mark_eV": -5.1, "upper_mark_eV": -4.6}}, "states_at_the_fermi_level_per_eV_per_atom": 0.59, "mean_states_per_eV_per_atom_in_ranges_from_the_fermi_level": {"−1.5 to 0 eV": 0.43, "−0.3 to 0 eV": 0.6, "0 to 0.3 eV": 0.65, "0 to 1.5 eV": 1.0}, "shares_at_the_fermi_level_percent": {"Ba 5d": 39, "Sr 4d": 16, "Au 5d": 2, "the rest": 44}, "states_at_the_fermi_level_per_eV_per_atom_of_its_element": {"Ba 5d": 0.84, "Sr 4d": 0.52, "Au 5d": 0.031}}, "ground_state": {"method": "r²SCAN+rVV10", "program": "our DFT code", "energy_above_hull_meV_per_atom": 89, "magnetic_order": "none"}, "notes_on_the_results": {"notes": ["Within 1.5 eV of the Fermi level the density of states, per eV and atom and averaged over about 0.1 eV, is highest (1.24) at +0.65 eV. Within 1.5 eV of the Fermi level it is lowest (0.17) at −1.30 eV.", "The rest of the states lies in shells that aren't named, such as most elements' outer s, or in no orbital, as between the atoms. At the Fermi level it is so large that the named shells are a poor description. Most metals' empty p shells aren't projected on, so their neighbours' counts and shares take in part of that weight."]}, "run_times": {"this_property": ["Our DFT code, r²SCAN+rVV10 single point with density of states, 2 runs (11 atoms, 243 k-points, 1,024-point k-mesh for the density of states): 32 to 34 s each on 16 vCPUs (AMD EPYC).", "Of these, the runs added for the analysis of the shells (methods run: r²SCAN+rVV10) used 8.5 vCPU-minutes.", "Of these, the runs added for the analysis of the Fermi level (methods run: r²SCAN+rVV10) used 9.1 vCPU-minutes.", "A calculation may also rest on runs that weren't added for it."]}}